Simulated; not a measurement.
{"material": "amorphous SiO₂/largely crystalline HfO₂ with an oxide layer of 75% Ti and 25% Tb", "family": "dipole layers between amorphous silica and largely crystalline hafnia", "design": {"dopant": "Tb", "codopant": "Ti", "share": 75}, "added_cations_1e14_per_cm2": {"Tb": 1.81, "Ti": 5.44}, "method": "Learned potentials made this structure. NEP89 quenched the two films, and PET-MAD relaxed them, and then, with every mass set to 25 u, melted the middle of the stack at 5000 K, held it at 3200 K for 4.5 ps, cooled it to 1400 K in 9 ps and then to 100 K, and relaxed it. r²SCAN in our DFT code at 500 eV (PAW, Γ point, dipole correction) then relaxed it for up to 12 steps, towards 0.12 eV/Å. Atoms tagged 0 stayed where the potentials put them, and those tagged 2 moved as one body. The undoped stacks' and crystalline oxides' values were calculated beforehand in our DFT code, with the same PAW files. A threshold shift is the vacuum step of a blank, which is the same stack with a layer of HfO₂, less this stack's. The learned potential is poor for open 4f shells, so it melted Y in place of Tb, and only the DFT relaxation tells the two apart. There Tb is trivalent, with its 4f electrons held in the core, so their levels are left out of the gap.", "check_against_measurements": "This method missed its check: for six elements, differences between mean shifts were 0.32 V off, where 0.25 was allowed and predicting no change gives 0.44. That supports a large change's direction, and not its size. The other quantities are unchecked. No measured shift was compared for Tb. Measured with Ti alone, in other stacks: about +0.25 V for 1 nm of its oxide (Maeng et al., Applied Physics Letters 96, 082905, 2010).", "limits": "There is no silicon channel, gate metal or fixed charge, and the layer was put at the interface by hand. The potentials have no explicit long-range electrostatics. PET-MAD's energies favour large dipoles more than r²SCAN's do, so it probably exaggerates differences between layers. The slab's free faces can set its gap. The melt's height is fixed by an assumed volume for each oxide, which the added thickness mostly repeats.", "note": "This is one small glass. Its step scatters from glass to glass by 0.6 to 1.2 V, depending on the layer, so only the mean of many is a prediction. A state's shares are as our DFT code divides it among the atoms, and another division would give other shares.", "caution": "Some of these results are doubtful; see the notes after them.", "zero_of_the_shifts": "The blank only adds HfO₂ to HfO₂, which should shift nothing, yet its vacuum step lies 0.26 ± 0.05 V from that of the stack with no layer, for an unknown cause. So the zero of these shifts is unsure by about that much, and those from the blank were mostly more negative than the measured ones. This layer's mean shift is negative from the blank and positive from the stack with no layer, so the calculation doesn't show which way it moves a threshold.", "threshold_shift_of_all_cells_V": {"mean": -0.127, "standard_error": 0.06, "cells": 128, "mean_from_the_stack_with_no_layer": 0.138}, "r2SCAN": {"vacuum_step_hafnia_less_silica_eV": -0.154, "slab_gap_eV": 2.796, "highest_filled_state_shares": {"Si": 0.0, "O": 0.96, "Hf": 0.04, "Ti": 0.0, "Tb": 0.0}, "lowest_empty_state_shares": {"Si": 0.0, "O": 0.2, "Hf": 0.03, "Ti": 0.76, "Tb": 0.0}, "threshold_shift_V": -0.698, "largest_force_left_eV_per_angstrom": 0.105, "dopants": {"Tb": {"effective_coordination_number": 5.42, "oxygen_bond_angstrom": 2.281, "share_of_its_oxygens_on_Si": 0.67, "share_of_its_oxygens_on_Hf": 0.5}, "Ti": {"effective_coordination_number": 4.26, "oxygen_bond_angstrom": 1.856, "share_of_its_oxygens_on_Si": 0.42, "share_of_its_oxygens_on_Hf": 0.54}}, "Si_O_Si_bridges": 40, "oxygens_on_one_Si": 16, "O_O_bonds": 0}, "structure_from_the_learned_potentials": {"cell_angstrom": [10.5, 10.5, 29.0], "elements": "Si O Si O O O O O O Si O O O O Si Si O Si O Si O O O O Si O Si Si O O Si O O Si Si Si O O O Si O Si O O O Si Si Si Si O O O O O O O O O O O Si Si O O Si O O Si O O O O O O O Hf Hf O O Hf O O O Hf O O Hf O Hf O O Hf O Hf O O Hf Hf O O Hf O O Hf O O O O Hf Hf Hf O O O O O Hf O Hf O O O O O O O O Hf Hf O O O Hf Hf Hf O O O O O O Hf Hf O O O O O Ti O Tb O O O Ti O O O O Tb O Ti O Ti Ti O Ti", "tags": "00010100001101010001111001111001111101100101001000011001000111011110001111212111112121212121211111221211212122221112212222211211122122121222122211111111111111111111111", "positions_angstrom": [[9.522, 5.212, 6.422], [1.116, 10.161, 7.632], [8.882, 2.516, 6.415], [2.744, 8.917, 11.858], [2.77, 6.05, 5.589], [1.993, 1.829, 13.861], [8.828, 3.955, 5.638], [6.67, 3.954, 8.988], [2.35, 8.626, 5.707], [1.227, 9.735, 6.042], [1.707, 4.516, 9.964], [10.186, 2.039, 12.227], [7.623, 1.512, 6.148], [4.483, 8.238, 10.107], [9.323, 7.994, 6.361], [3.179, 4.513, 9.199], [2.025, 3.406, 5.327], [4.542, 7.228, 8.872], [2.175, 1.933, 7.377], [1.91, 9.612, 10.668], [8.831, 0.816, 10.47], [0.586, 1.661, 9.51], [0.15, 4.632, 12.214], [5.944, 7.46, 8.053], [6.15, 8.318, 6.673], [3.793, 8.948, 16.237], [0.19, 4.894, 10.605], [10.353, 7.829, 9.414], [2.632, 0.2, 9.667], [8.635, 5.38, 7.789], [1.447, 2.0, 5.92], [6.91, 9.57, 10.544], [5.975, 2.053, 10.803], [7.95, 8.44, 14.475], [9.466, 2.662, 16.271], [10.334, 1.196, 10.876], [1.71, 0.561, 5.199], [4.11, 3.198, 9.491], [7.662, 8.29, 12.864], [3.375, 7.465, 6.157], [9.518, 6.581, 5.579], [3.322, 2.647, 14.161], [7.717, 8.217, 6.254], [4.173, 5.771, 9.512], [3.365, 7.484, 7.783], [2.111, 4.739, 6.303], [4.176, 8.15, 11.697], [8.258, 4.146, 8.764], [6.875, 0.624, 7.314], [3.033, 4.495, 7.598], [9.944, 7.774, 7.867], [7.084, 0.366, 12.846], [1.033, 9.888, 15.753], [5.924, 9.937, 6.766], [8.842, 2.826, 8.012], [9.237, 8.804, 10.029], [4.935, 7.755, 5.702], [0.576, 4.932, 6.801], [10.242, 9.147, 5.673], [1.299, 8.474, 9.718], [8.232, 10.016, 9.73], [5.656, 2.704, 9.369], [5.98, 1.523, 8.306], [10.405, 6.425, 10.172], [6.745, 9.437, 12.161], [9.284, 4.172, 10.066], [8.396, 7.135, 15.379], [1.67, 0.915, 8.53], [10.326, 1.927, 6.043], [8.086, 10.448, 8.159], [0.708, 10.409, 11.493], [5.2, 9.119, 12.46], [1.749, 1.405, 17.796], [9.286, 2.016, 14.735], [1.494, 4.806, 23.796], [2.749, 7.016, 16.271], [8.5, 6.251, 22.266], [9.281, 9.396, 17.503], [1.598, 8.133, 17.609], [10.136, 5.602, 19.27], [8.435, 6.389, 20.099], [1.433, 1.273, 20.221], [6.743, 2.415, 21.79], [7.977, 0.003, 18.415], [1.488, 2.363, 23.734], [6.358, 9.296, 17.865], [3.243, 3.658, 23.372], [8.871, 3.796, 19.618], [6.744, 3.665, 23.377], [1.421, 6.446, 20.053], [4.998, 10.057, 23.793], [2.13, 3.363, 17.268], [10.241, 7.658, 21.775], [3.031, 7.623, 19.61], [8.531, 1.247, 20.05], [2.982, 9.607, 19.232], [7.436, 5.352, 15.924], [2.351, 10.05, 17.227], [6.748, 10.385, 21.98], [8.5, 10.063, 23.791], [7.025, 2.843, 19.799], [3.248, 5.129, 21.981], [0.443, 3.33, 16.049], [6.938, 7.604, 19.57], [10.244, 10.384, 21.969], [5.181, 1.285, 20.222], [3.242, 2.408, 21.785], [3.644, 6.394, 18.037], [4.998, 1.0, 22.271], [10.247, 8.912, 23.359], [1.495, 0.997, 22.258], [10.236, 2.412, 21.779], [9.912, 6.431, 17.556], [4.181, 6.718, 14.931], [6.283, 5.216, 14.301], [8.496, 2.37, 23.742], [4.998, 6.248, 22.269], [9.483, 1.664, 17.588], [3.249, 8.91, 23.363], [6.758, 7.663, 21.784], [3.251, 7.657, 21.78], [3.249, 10.381, 21.972], [4.992, 4.809, 23.801], [5.883, 1.023, 15.747], [5.654, 4.172, 16.785], [1.497, 7.615, 23.728], [4.23, 0.63, 17.579], [3.377, 1.306, 19.486], [10.304, 2.25, 19.488], [8.507, 7.619, 23.741], [6.746, 5.136, 21.987], [3.184, 4.266, 13.737], [8.495, 1.004, 22.264], [1.496, 6.243, 22.262], [10.218, 8.16, 16.336], [4.99, 2.366, 23.746], [3.776, 3.069, 18.44], [5.002, 7.616, 23.739], [8.497, 4.814, 23.798], [10.246, 5.13, 21.977], [4.998, 6.983, 20.023], [6.752, 8.913, 23.369], [10.243, 3.659, 23.368], [1.498, 10.057, 23.783], [6.695, 1.811, 18.113], [4.287, 6.64, 12.234], [3.568, 2.614, 15.79], [5.833, 4.391, 19.599], [5.195, 2.178, 16.93], [9.325, 9.281, 14.635], [0.294, 0.464, 14.001], [6.568, 8.974, 15.133], [4.669, 2.171, 13.387], [1.074, 7.061, 15.084], [5.216, 5.273, 18.198], [2.315, 5.062, 16.238], [9.203, 4.718, 14.384], [6.666, 6.349, 17.72], [7.908, 9.22, 19.871], [0.941, 5.005, 14.468], [8.328, 3.752, 16.606], [4.614, 5.584, 13.718], [7.476, 3.271, 12.733], [6.251, 1.946, 12.555], [5.472, 9.776, 16.357], [0.826, 3.899, 18.813], [9.173, 3.4, 13.193]]}, "structure_after_r2SCAN": {"cell_angstrom": [10.5, 10.5, 29.0], "elements": "Si O Si O O O O O O Si O O O O Si Si O Si O Si O O O O Si O Si Si O O Si O O Si Si Si O O O Si O Si O O O Si Si Si Si O O O O O O O O O O O Si Si O O Si O O Si O O O O O O O Hf Hf O O Hf O O O Hf O O Hf O Hf O O Hf O Hf O O Hf Hf O O Hf O O Hf O O O O Hf Hf Hf O O O O O Hf O Hf O O O O O O O O Hf Hf O O O Hf Hf Hf O O O O O O Hf Hf O O O O O Ti O Tb O O O Ti O O O O Tb O Ti O Ti Ti O Ti", "tags": "00010100001101010001111001111001111101100101001000011001000111011110001111212111112121212121211111221211212122221112212222211211122122121222122211111111111111111111111", "positions_angstrom": [[9.522, 5.212, 6.422], [1.116, 10.161, 7.632], [8.882, 2.516, 6.415], [2.814, 9.015, 11.837], [2.77, 6.05, 5.589], [2.296, 2.353, 13.822], [8.828, 3.955, 5.638], [6.67, 3.954, 8.988], [2.35, 8.626, 5.707], [1.227, 9.735, 6.042], [1.734, 4.535, 9.924], [10.277, 2.31, 12.137], [7.623, 1.512, 6.148], [4.507, 8.347, 10.022], [9.323, 7.994, 6.361], [3.207, 4.515, 9.192], [2.025, 3.406, 5.327], [4.542, 7.228, 8.872], [2.175, 1.933, 7.377], [1.928, 9.716, 10.696], [8.904, 0.89, 10.475], [0.605, 1.714, 9.464], [0.296, 4.863, 12.157], [5.944, 7.46, 8.053], [6.15, 8.318, 6.673], [4.203, 9.715, 16.128], [0.24, 4.965, 10.535], [10.341, 7.906, 9.413], [2.664, 0.246, 9.651], [8.635, 5.38, 7.789], [1.447, 2.0, 5.92], [6.92, 9.79, 10.574], [6.078, 2.172, 10.818], [8.27, 9.006, 14.462], [9.88, 3.343, 16.236], [10.382, 1.347, 10.874], [1.71, 0.561, 5.199], [4.125, 3.197, 9.479], [7.804, 8.707, 12.914], [3.375, 7.465, 6.157], [9.518, 6.581, 5.579], [3.557, 3.266, 14.118], [7.717, 8.217, 6.254], [4.183, 5.784, 9.523], [3.365, 7.484, 7.783], [2.111, 4.739, 6.303], [4.299, 8.364, 11.63], [8.258, 4.146, 8.764], [6.875, 0.624, 7.314], [3.033, 4.495, 7.598], [9.944, 7.774, 7.867], [7.103, 0.699, 12.874], [1.384, 10.552, 15.724], [5.924, 9.937, 6.766], [8.842, 2.826, 8.012], [9.194, 8.835, 10.031], [4.935, 7.755, 5.702], [0.576, 4.932, 6.801], [10.242, 9.147, 5.673], [1.252, 8.591, 9.779], [8.26, 10.107, 9.747], [5.671, 2.71, 9.371], [5.98, 1.523, 8.306], [10.448, 6.479, 10.098], [6.794, 9.761, 12.199], [9.332, 4.217, 10.039], [8.767, 7.711, 15.336], [1.67, 0.915, 8.53], [10.326, 1.927, 6.043], [8.086, 10.448, 8.159], [0.795, 10.598, 11.527], [5.248, 9.386, 12.424], [2.186, 2.154, 17.688], [9.661, 2.601, 14.749], [1.991, 5.758, 23.705], [3.14, 7.755, 16.16], [8.996, 7.202, 22.175], [9.553, 10.136, 17.307], [2.032, 8.891, 17.534], [10.608, 6.412, 19.261], [8.92, 7.287, 20.006], [1.927, 2.174, 20.13], [7.239, 3.367, 21.699], [8.417, 0.826, 18.337], [1.984, 3.314, 23.642], [6.758, 10.1, 17.878], [3.74, 4.61, 23.281], [9.31, 4.653, 19.537], [7.241, 4.617, 23.285], [1.91, 7.289, 19.978], [5.494, 11.008, 23.701], [2.548, 4.117, 17.212], [10.738, 8.61, 21.684], [3.502, 8.438, 19.508], [8.969, 2.12, 19.977], [3.414, 10.413, 19.137], [7.772, 5.949, 15.8], [2.768, 10.804, 17.137], [7.244, 11.337, 21.888], [8.997, 11.014, 23.699], [7.451, 3.687, 19.699], [3.744, 6.081, 21.889], [0.827, 4.053, 15.975], [7.422, 8.49, 19.484], [10.741, 11.336, 21.878], [5.672, 2.181, 20.117], [3.739, 3.36, 21.693], [4.104, 7.215, 17.92], [5.494, 1.951, 22.179], [10.744, 9.863, 23.267], [1.992, 1.948, 22.166], [10.733, 3.364, 21.688], [10.409, 7.191, 17.528], [4.525, 7.388, 14.78], [6.587, 5.732, 14.201], [8.992, 3.322, 23.651], [5.494, 7.199, 22.178], [9.938, 2.389, 17.568], [3.745, 9.862, 23.271], [7.254, 8.615, 21.693], [3.748, 8.608, 21.689], [3.746, 11.333, 21.881], [5.488, 5.76, 23.709], [6.281, 1.76, 15.642], [6.041, 4.949, 16.712], [1.994, 8.566, 23.637], [4.679, 1.386, 17.498], [3.851, 2.064, 19.4], [10.745, 3.098, 19.465], [9.004, 8.571, 23.65], [7.243, 6.087, 21.896], [3.312, 4.862, 13.708], [8.992, 1.955, 22.173], [1.993, 7.194, 22.171], [10.607, 8.859, 16.298], [5.487, 3.317, 23.655], [4.206, 3.811, 18.326], [5.499, 8.567, 23.648], [8.993, 5.765, 23.706], [10.743, 6.081, 21.885], [5.48, 7.832, 19.915], [7.249, 9.864, 23.277], [10.739, 4.611, 23.277], [1.995, 11.008, 23.692], [7.12, 2.619, 18.0], [4.548, 6.865, 12.132], [3.924, 3.316, 15.714], [6.245, 5.219, 19.538], [5.62, 2.939, 16.85], [9.65, 9.84, 14.495], [0.604, 0.981, 13.937], [6.962, 9.619, 15.19], [4.909, 2.864, 13.311], [1.43, 7.779, 15.001], [5.682, 6.124, 18.129], [2.667, 5.818, 16.167], [9.416, 5.258, 14.269], [7.13, 7.114, 17.618], [8.444, 10.082, 19.798], [1.196, 5.697, 14.422], [8.729, 4.424, 16.558], [4.88, 6.054, 13.736], [7.729, 3.626, 12.665], [6.452, 2.349, 12.556], [5.877, 10.537, 16.335], [1.271, 4.707, 18.739], [9.417, 3.833, 13.182]]}, "notes_on_the_results": {"known_limit": "Where our DFT code holds a lanthanide's 4f shell in the core, it uses pslibrary's PAW files with an added f projector. That projector was set by agreement with VASP, so a repeat in VASP isn't wholly independent. "}, "run_times": ["melt and quench of 2 cells with the learned potential PET-MAD, 64 runs (167 atoms): 2,082 to 5,155 s each on 4 vCPUs (AMD EPYC, Intel Xeon).", "r²SCAN relaxation in our DFT code, 128 runs (167 atoms): 120 to 1,335 s each on 16 vCPUs (AMD EPYC, Intel Xeon).", "HSE06 single point in our DFT code, 4 runs (167 atoms): 457 to 1,070 s each on 16 vCPUs (AMD EPYC, Intel Xeon)."]}